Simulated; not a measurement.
{"formula": "Sc4Cu2ZnGa", "space_group": "R-3m", "property": "optical response and colour of a metal", "method": {"name": "r²SCAN", "program": "dft", "known_error": "In our tests on 21 metals, its reflectance near 633 nm missed the measured one by 4 percentage points in the median, but by 19 to 28 in copper, TiN and AuAl₂, and in an earlier test by 38 in VN."}, "notes": ["The spectrum is that of independent particles, without local fields or spin–orbit coupling. The free electrons' damping isn't calculated, but taken as 0.1 eV. The transitions between bands are smeared by 0.1 eV, and their lifetimes, which would smooth peaks and dips, are left out.", "A reflectance is a flat surface's at normal incidence, and the colour is that of its mirror reflection in daylight. They and ε are means over polarisations. The film is free-standing and has that mean ε, and the sunlight is AM1.5G. The sphere is far smaller than the wavelength, and a value for a range is a mean over photon energy.", "r²SCAN puts the filled d bands of Cu too high, so any transitions from them begin too low, in a true metal by some tenths of an eV.", "The lowest plasmon is taken as the first energy at which ε₁ rises through zero with an ε₂ under 2, or under 5 if that zero is sharp. The strongest peak of energy loss can lie far higher. Over 8 eV ε₁ often grazes zero, so the plasmon can be many eV wide, and another zero could have counted. Its energy hasn't been tested against measurement."], "values": {"unscreened_plasma_energy_of_free_electrons_eV": 4.19, "polarisation_of_plasmon_and_onset": "none, as they are those of the mean ε", "lowest_plasmon_eV": 13.48, "interband_onset_eV": null, "reflectance_percent": {"450 nm": 42, "550 nm": 43, "633 nm": 44, "650 nm": 44}, "permittivity_at_633_nm": {"ε1": 2.3, "ε2": 13}, "interband_ε2": {"0.5 eV": 26, "0.75 eV": 8.9, "1 eV": 6.3, "1.25 eV": 10, "1.5 eV": 13, "2 eV": 13, "3 eV": 11, "5 eV": 9.7}, "colour_CIELAB": {"L*": 72, "a*": 1, "b*": 2, "C*": 2}, "sunlight_absorbed_by_an_opaque_piece_percent": 49, "daylight_through_a_10_nm_film_percent": 34, "width_of_hyperbolic_range_eV": 0.0, "absorption_of_a_small_sphere_in_water_um2_per_um3": {"400 to 700 nm": 18, "700 to 1350 nm": 10}, "mean_interband_ε2_from_800_to_2500_nm": 11}, "structure": {"cell": {"a": 4.653, "c": 22.825}, "sites": [["Sc", "6c", 0, 0, 0.1245], ["Sc", "6c", 0, 0, 0.3745], ["Cu", "6c", 0, 0, 0.2518], ["Zn", "3a", 0, 0, 0], ["Ga", "3b", 0, 0, 0.5]], "relaxed_in": "r²SCAN", "starting_structure": "a calculated one from the Alexandria database"}, "ground_state": {"method": "r²SCAN", "program": "dft", "energy_above_hull_meV_per_atom": 10, "magnetic_order": "none"}, "notes_on_the_results": {"notes": ["The mean ε₁ first rises through zero at 1.24 eV, but with an ε₂ of 11 that is too damped to count as a plasmon. The lowest zero that is sharp, or has little loss, is the plasmon at 13.48 eV.", "Up to 8 eV, the mean ε₂ of the transitions between bands has local peaks of 14 at 1.7 eV and 11 at 4.3 eV. It is already over 1 at 0.3 eV, the lowest energy that is looked at, so no onset is given. A clear window, in which it stays under 1 just above the plasmon, is looked for only where the plasmon lies under 5 eV.", "Between 0.5 and 5 eV, a small sphere of it in water absorbs with its most prominent peak at 3.88 eV, where its cross-section for each volume is 36 μm² per μm³ and ε is 1.3 + 8.8i. By 5 eV that cross-section has risen further, to 52. The sphere's plasmon needs ε₁ near −3.5 and a small ε₂.", "From 4.60 eV to 4.67 eV, ε₁ is negative for one polarisation and positive for another. But to count as hyperbolic it has to be larger in size than ε₂ in both, and no such range is 0.05 eV wide. Within that stretch it comes nearest at 4.65 eV, where ε is 0.19 + 11i across c and −0.20 + 10i along c."]}, "run_times": {"this_property": ["r²SCAN single point with independent-particle optics (8 atoms, 500 k-points, 118 bands, k·p interpolation between the k-points): 70 s on 4 vCPUs (AMD EPYC)."]}}